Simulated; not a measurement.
{"material": "C2/m Pt₃Si(11-1) on Fm-3m CoSi₂(111)", "family": "joints between two conductors", "design": {"substrate": "CoSi2", "film": "Pt3Si", "fit": 1}, "method": "One abrupt interface between two stoichiometric slabs in vacuum, at 0 K, with the film strained to the substrate. Indices are on the axes of each space group's standard setting. Each crystal was relaxed beforehand in r²SCAN+rVV10 in VASP. The learned potential PET-MAD ranked its faces and endings, and with D3 chose the arrangement, and but for magnetic metals and some other magnets set the film's thinning and inner displacements and each slab's far face, which DFT holds as they are. r²SCAN+rVV10 in our DFT code (PAW, 480 eV, dipole correction) relaxed up to 6 Å on each side of the interface, and the same atoms of each slab alone, for up to three pairs of endings. The values are those of the pair with the highest work of separation less the cost of its two cuts, which is the potential's less what the bare slabs gain in DFT.", "check_against_measurements": {"summary": "The works were compared with published values for 30 pairs. The 6 pairs of solid elements, whose values rest on estimated surface energies, were 0.27 J/m² off (root mean square), but the 24 of a metal on a carbide, nitride or boride, mostly measured as liquid drops and then raised by 28% (the median by which the solid metals' calculated surface energies exceed their liquids' measured surface tensions), were 1.3 J/m² too high on average, and their differences hardly beat predicting none (1.15 against 1.26 J/m²). The work functions of 41 faces, nearly all of elements, were 0.31 eV off, and 0.11 eV too low on average. Works between other compounds, and the distance, are unchecked. About a fifth of the library was added after this comparison: most of its magnets, ordered alloys and semimetals, every crystal of over 24 atoms, and those with Pr, Nd or a noble gas.", "properties": {"work of separation": {"bar": "missed, with an error in a change of 1.18 J/m², against a bar of 0.45 and 1.44 for predicting no change", "least_change_taken_as_resolved": "1.45 J/m²"}, "contact potential": {"bar": "missed, with an error in a change of 0.41 eV, against a bar of 0.30 and 0.82 for predicting no change", "least_change_taken_as_resolved": "0.45 eV"}}}, "warnings": ["Nothing tests how far the two crystals would react in time, or whether this interface could be grown. Other faces, endings or oxygen contents can give very different values."], "substrate": {"formula": "CoSi2", "space_group": "Fm-3m", "lattice_lengths_A": [5.308, 5.308, 5.308], "face": "(111)", "cells_in_the_ending": 1, "outer_planes_before_relaxing": "Si, Co at 0.8 Å, Si at 1.5 Å", "on_the_relaxed_bare_face": "each element's outermost atom lies at a depth of 0.0 Å for Si and 0.7 Å for Co", "bare_work_function_eV": 5.22}, "film": {"formula": "Pt3Si", "space_group": "C2/m", "lattice_lengths_A": [7.682, 7.844, 5.382], "face": "(11-1)", "cells_in_the_ending": 1, "outer_planes_before_relaxing": "Pt₂Si, Pt at 0.8 Å, Pt at 2.0 Å, Pt₂Si at 2.7 Å", "on_the_relaxed_bare_face": "each element's outermost atom lies at a depth of 0.0 Å for Pt and 0.1 Å for Si", "note": "The lattice lengths are the unstrained crystal's, and the bare levels the strained film's.", "bare_work_function_eV": 5.36}, "fit": "4 cells of Pt₃Si(11-1) on 9 of CoSi₂(111), with [1-10] along [10-1], in 109.8 Å² and 204 atoms; the film is strained by +2.7% and +0.0% in the plane and −1.2% along its normal", "values": {"work_of_separation_J_per_m2": 3.32, "shortest_distance_across_A": 2.26, "contact_potential_eV": 0.14}, "standard_errors": {"work_of_separation_J_per_m2": 0.02, "contact_potential_eV": 0.01, "shortest_distance_across_A": 0.01}, "definitions": {"work_of_separation_J_per_m2": "The energy to part the interface into two relaxed slabs, with the film still strained.", "shortest_distance_across_A": "The shortest distance between an atom of the substrate and one of the film.", "contact_potential_eV": "The film's work function less the substrate's, on the bare faces that join.", "standard_errors": "Rough allowances for tied endings, a field in a slab, charge in r²SCAN's bands or a semimetal's gap on the k-mesh. They aren't statistical, and leave out the method's own error."}, "search": ["the learned potential PET-MAD, with D3's dispersion, relaxed 32 placings of 2 pairs of endings, and has a work of separation of 3.40 J/m² for this one", "CoSi₂ ends, before relaxing and in one cell of its face, in Si, Co at 0.8 Å, Si at 1.5 Å", "Pt₃Si ends, before relaxing and in one cell of its face, in Pt₂Si, Pt at 0.8 Å, Pt at 2.0 Å, Pt₂Si at 2.7 Å"], "other_endings": ["in the same DFT with Pt₃Si ending in Pt, Pt₂Si at 0.7 Å, Pt₂Si at 2.5 Å, which ranks 0.01 J/m² behind: contact potential +0.12 eV and work of separation 3.28 J/m², with a bare work function of 5.34 eV for Pt₃Si and Pt–Si nearest across (its joined cell's furthest atom, of Pt, moved 1.37 Å; less sure, for a rearranged joined cell)", "another pair of endings ties with the first, in this ranking or in the potential's alone, so its values could have come first"], "bonding": "shortest distance across 2.26 Å (Pt–Si, the film's atom first); contacts within 1.17 times their covalent radii and 0.7 Å of both atoms' shortest: Pt–Si 18.2 per nm² at 2.26–2.86 Å, Si–Si 2.7 per nm² at 2.41–2.58 Å, Si–Co 1.8 per nm² at 2.41–2.60 Å, Pt–Co 13.7 per nm² at 2.62–3.01 Å", "structure": {"cell_A": [[11.26, 0.0, 0.0], [-5.63, 9.751, 0.0], [0.0, 0.0, 38.4]], "symbols": "Si Co Si Si Co Si Si Co Si Si Co Si Si Co Si Si Co Si Si Co Si Si Co Si Si Co Si Si Co Si Si Co Si Si Co Si Si Co Si Si Co Si Si Co Si Si Co Si Si Co Si Si Co Si Si Co Si Si Co Si Si Co Si Si Co Si Si Co Si Si Co Si Si Co Si Si Co Si Si Co Si Si Co Si Si Co Si Si Co Si Si Co Si Si Co Si Si Co Si Si Co Si Si Co Si Si Co Si Pt Si Pt Pt Pt Pt Si Pt Pt Si Pt Pt Pt Pt Si Pt Pt Si Pt Pt Pt Pt Si Pt Pt Si Pt Pt Pt Pt Si Pt Pt Si Pt Pt Pt Pt Si Pt Pt Si Pt Pt Pt Pt Si Pt Pt Si Pt Pt Pt Pt Si Pt Pt Si Pt Pt Pt Pt Si Pt Pt Si Pt Pt Pt Pt Si Pt Pt Si Pt Pt Pt Pt Si Pt Pt Si Pt Pt Pt Pt Si Pt Pt Si Pt Pt Pt Pt Si Pt", "substrate_atoms": 108, "positions_from_the_learned_potential_A": [[-0.01, 2.17, 7.44], [5.63, 9.75, 8.05], [1.87, 1.08, 8.83], [11.26, 0.0, 10.35], [1.87, 1.08, 11.13], [-0.0, 2.17, 11.89], [1.87, 1.07, 13.42], [-0.03, 2.15, 14.16], [0.0, 0.0, 14.97], [-0.01, 2.14, 16.4], [0.0, 0.04, 17.3], [1.88, 1.19, 17.96], [-1.88, 5.42, 7.44], [9.38, 3.25, 8.05], [-0.0, 4.33, 8.83], [9.38, 3.25, 10.35], [-0.01, 4.33, 11.13], [-1.88, 5.42, 11.89], [-0.0, 4.33, 13.41], [-1.87, 5.4, 14.2], [9.38, 3.24, 14.98], [-1.85, 5.4, 16.45], [9.4, 3.19, 17.35], [0.09, 4.37, 17.73], [-3.76, 8.67, 7.44], [7.5, 6.5, 8.05], [-1.88, 7.58, 8.83], [7.5, 6.5, 10.35], [-1.88, 7.58, 11.13], [-3.76, 8.67, 11.89], [-1.88, 7.58, 13.43], [-3.75, 8.67, 14.22], [-3.74, 6.49, 14.93], [-3.69, 8.69, 16.51], [7.5, 6.41, 17.21], [-1.97, 7.46, 18.03], [3.75, 2.17, 7.44], [-1.88, 9.75, 8.05], [5.63, 1.08, 8.83], [3.75, 0.0, 10.35], [5.62, 1.08, 11.13], [3.75, 2.17, 11.89], [5.64, 1.09, 13.41], [3.78, 2.15, 14.19], [-1.87, 9.75, 14.99], [3.76, 2.13, 16.44], [-1.84, 9.71, 17.34], [5.6, 1.15, 17.98], [1.87, 5.42, 7.44], [1.87, 3.25, 8.05], [3.75, 4.33, 8.83], [1.87, 3.25, 10.35], [3.75, 4.33, 11.13], [1.87, 5.42, 11.89], [3.75, 4.33, 13.41], [1.87, 5.45, 14.15], [1.87, 3.25, 14.81], [1.88, 5.46, 16.36], [1.86, 3.25, 16.99], [3.57, 4.38, 17.87], [-0.01, 8.67, 7.44], [-0.0, 6.5, 8.05], [1.87, 7.58, 8.83], [-0.0, 6.5, 10.35], [1.87, 7.58, 11.13], [-0.0, 8.67, 11.89], [1.88, 7.61, 13.41], [0.0, 8.69, 14.18], [-0.01, 6.52, 14.94], [-0.01, 8.68, 16.39], [0.0, 6.56, 17.25], [1.93, 7.44, 17.94], [7.5, 2.17, 7.44], [1.87, 9.75, 8.05], [9.38, 1.08, 8.83], [7.5, 0.0, 10.35], [9.38, 1.08, 11.13], [7.5, 2.17, 11.89], [9.35, 1.08, 13.43], [7.49, 2.16, 14.28], [7.49, 0.0, 15.03], [7.47, 2.15, 16.56], [1.83, 9.69, 17.43], [9.41, 1.05, 17.94], [5.62, 5.42, 7.44], [5.63, 3.25, 8.05], [7.5, 4.33, 8.83], [5.63, 3.25, 10.35], [7.5, 4.33, 11.13], [5.63, 5.42, 11.89], [7.52, 4.31, 13.43], [5.63, 5.4, 14.15], [5.61, 3.24, 14.99], [5.63, 5.37, 16.35], [5.54, 3.34, 17.41], [7.54, 4.33, 17.89], [3.75, 8.67, 7.44], [3.75, 6.5, 8.05], [5.63, 7.58, 8.83], [3.75, 6.5, 10.35], [5.62, 7.58, 11.13], [3.75, 8.67, 11.89], [5.63, 7.6, 13.43], [3.73, 8.68, 14.23], [3.76, 6.51, 14.92], [3.72, 8.69, 16.49], [3.82, 6.48, 17.22], [5.7, 7.59, 17.59], [4.19, 4.57, 30.96], [7.6, 5.14, 30.79], [-2.35, 7.19, 30.65], [6.04, 6.94, 30.46], [6.21, 4.48, 29.03], [-2.26, 4.15, 28.42], [-1.1, 6.32, 28.68], [-3.51, 6.7, 28.17], [-1.37, 7.86, 26.78], [-3.76, 8.37, 26.49], [5.82, 5.58, 26.52], [-2.68, 5.31, 25.94], [6.25, 7.62, 24.69], [-2.23, 7.38, 24.14], [7.38, 4.51, 24.12], [4.99, 5.06, 23.99], [7.01, 6.27, 22.45], [-1.07, 6.38, 21.92], [0.16, 8.7, 22.15], [-2.46, 8.3, 21.47], [-2.72, 5.97, 19.8], [5.7, 5.52, 19.19], [6.87, 7.49, 20.38], [-0.09, 8.52, 19.07], [-4.25, 9.45, 30.96], [4.79, 0.26, 30.79], [6.1, 2.31, 30.65], [3.22, 2.06, 30.46], [-2.24, 9.35, 29.03], [0.56, 9.03, 28.42], [7.34, 1.44, 28.68], [4.93, 1.82, 28.17], [7.07, 2.99, 26.78], [4.68, 3.5, 26.49], [3.01, 0.71, 26.52], [5.77, 0.43, 25.94], [3.44, 2.74, 24.69], [6.21, 2.44, 24.05], [-1.09, 9.47, 24.13], [2.2, 0.25, 24.02], [4.2, 1.38, 22.43], [7.59, 1.9, 22.09], [8.86, 4.14, 22.21], [5.91, 3.75, 21.41], [6.01, 1.1, 20.4], [3.25, 0.81, 19.9], [4.66, 2.94, 19.6], [8.21, 3.16, 19.79], [-1.44, 4.57, 30.96], [1.97, 5.14, 30.79], [3.28, 7.19, 30.65], [0.41, 6.94, 30.46], [0.58, 4.48, 29.03], [3.37, 4.15, 28.42], [4.53, 6.32, 28.68], [2.12, 6.7, 28.17], [4.26, 7.86, 26.78], [1.87, 8.37, 26.49], [0.19, 5.58, 26.52], [2.95, 5.31, 25.94], [0.62, 7.62, 24.69], [3.31, 7.35, 24.34], [1.81, 4.57, 24.03], [-0.56, 5.13, 23.94], [1.45, 6.29, 22.28], [4.7, 5.91, 21.68], [-5.08, 9.09, 22.13], [3.67, 8.06, 21.88], [2.95, 6.17, 19.81], [0.11, 5.62, 19.84], [1.81, 8.2, 20.48], [4.97, 8.42, 19.56], [1.38, 9.45, 30.96], [10.42, 0.26, 30.79], [0.47, 2.31, 30.65], [8.85, 2.06, 30.46], [3.39, 9.35, 29.03], [-5.07, 9.03, 28.42], [1.71, 1.44, 28.68], [-0.7, 1.82, 28.17], [1.44, 2.99, 26.78], [-0.95, 3.5, 26.49], [8.64, 0.71, 26.52], [0.14, 0.43, 25.94], [9.07, 2.74, 24.69], [0.56, 2.52, 24.24], [4.57, 9.39, 24.04], [7.81, 0.15, 23.81], [9.93, 1.42, 22.42], [1.82, 1.42, 21.86], [3.19, 4.07, 22.1], [0.47, 3.43, 21.7], [0.29, 1.16, 19.87], [8.66, 0.49, 20.08], [-0.77, 3.31, 19.68], [2.3, 3.43, 19.59]], "relaxed_positions_A": [[-0.01, 2.17, 7.44], [5.63, 9.75, 8.05], [1.87, 1.08, 8.83], [11.26, 0.0, 10.35], [1.87, 1.08, 11.13], [-0.0, 2.17, 11.89], [1.87, 1.08, 13.43], [-0.03, 2.17, 14.17], [-0.01, 0.01, 14.95], [0.0, 2.16, 16.42], [-0.0, 0.04, 17.26], [1.86, 1.18, 18.0], [-1.88, 5.42, 7.44], [9.38, 3.25, 8.05], [-0.0, 4.33, 8.83], [9.38, 3.25, 10.35], [-0.01, 4.33, 11.13], [-1.88, 5.42, 11.89], [-0.02, 4.34, 13.42], [-1.88, 5.4, 14.19], [9.37, 3.25, 14.98], [-1.87, 5.41, 16.45], [9.4, 3.21, 17.34], [0.07, 4.37, 17.73], [-3.76, 8.67, 7.44], [7.5, 6.5, 8.05], [-1.88, 7.58, 8.83], [7.5, 6.5, 10.35], [-1.88, 7.58, 11.13], [-3.76, 8.67, 11.89], [-1.89, 7.59, 13.43], [-3.76, 8.67, 14.22], [-3.75, 6.49, 14.93], [-3.7, 8.7, 16.51], [7.48, 6.43, 17.21], [-1.97, 7.47, 18.01], [3.75, 2.17, 7.44], [-1.88, 9.75, 8.05], [5.63, 1.08, 8.83], [3.75, 0.0, 10.35], [5.62, 1.08, 11.13], [3.75, 2.17, 11.89], [5.63, 1.09, 13.42], [3.77, 2.16, 14.19], [-1.88, 9.75, 14.98], [3.76, 2.14, 16.46], [-1.83, 9.72, 17.33], [5.61, 1.15, 18.01], [1.87, 5.42, 7.44], [1.87, 3.25, 8.05], [3.75, 4.33, 8.83], [1.87, 3.25, 10.35], [3.75, 4.33, 11.13], [1.87, 5.42, 11.89], [3.74, 4.33, 13.42], [1.86, 5.45, 14.15], [1.87, 3.26, 14.84], [1.88, 5.46, 16.38], [1.87, 3.26, 17.05], [3.61, 4.39, 17.9], [-0.01, 8.67, 7.44], [-0.0, 6.5, 8.05], [1.87, 7.58, 8.83], [-0.0, 6.5, 10.35], [1.87, 7.58, 11.13], [-0.0, 8.67, 11.89], [1.86, 7.62, 13.42], [-0.01, 8.69, 14.18], [-0.02, 6.52, 14.93], [-0.01, 8.69, 16.4], [-0.01, 6.57, 17.25], [1.91, 7.47, 17.96], [7.5, 2.17, 7.44], [1.87, 9.75, 8.05], [9.38, 1.08, 8.83], [7.5, 0.0, 10.35], [9.38, 1.08, 11.13], [7.5, 2.17, 11.89], [9.35, 1.1, 13.44], [7.48, 2.17, 14.27], [7.49, 0.01, 15.02], [7.46, 2.17, 16.56], [1.82, 9.7, 17.42], [9.4, 1.07, 17.92], [5.62, 5.42, 7.44], [5.63, 3.25, 8.05], [7.5, 4.33, 8.83], [5.63, 3.25, 10.35], [7.5, 4.33, 11.13], [5.63, 5.42, 11.89], [7.5, 4.32, 13.43], [5.62, 5.41, 14.16], [5.61, 3.25, 15.0], [5.62, 5.38, 16.38], [5.55, 3.34, 17.44], [7.54, 4.35, 17.93], [3.75, 8.67, 7.44], [3.75, 6.5, 8.05], [5.63, 7.58, 8.83], [3.75, 6.5, 10.35], [5.62, 7.58, 11.13], [3.75, 8.67, 11.89], [5.61, 7.6, 13.44], [3.72, 8.69, 14.21], [3.75, 6.51, 14.92], [3.71, 8.7, 16.48], [3.79, 6.49, 17.23], [5.68, 7.59, 17.61], [4.22, 4.59, 31.01], [7.63, 5.16, 30.83], [-2.32, 7.21, 30.7], [6.07, 6.96, 30.51], [6.23, 4.49, 29.08], [-2.23, 4.17, 28.47], [-1.07, 6.34, 28.72], [-3.49, 6.72, 28.21], [-1.34, 7.88, 26.83], [-3.73, 8.39, 26.54], [5.85, 5.6, 26.57], [-2.65, 5.32, 25.99], [6.28, 7.63, 24.74], [-2.2, 7.35, 24.16], [7.4, 4.51, 24.19], [5.03, 5.06, 24.02], [7.0, 6.3, 22.48], [-1.06, 6.38, 21.96], [0.17, 8.68, 22.19], [-2.44, 8.32, 21.52], [-2.68, 5.99, 19.81], [5.71, 5.57, 19.29], [6.93, 7.49, 20.41], [-0.07, 8.53, 19.09], [-4.22, 9.46, 31.01], [4.82, 0.28, 30.83], [6.13, 2.33, 30.7], [3.25, 2.08, 30.51], [-2.21, 9.37, 29.08], [0.58, 9.04, 28.47], [7.37, 1.46, 28.72], [4.96, 1.84, 28.21], [7.1, 3.0, 26.83], [4.71, 3.51, 26.54], [3.04, 0.73, 26.57], [5.8, 0.45, 25.99], [3.46, 2.76, 24.74], [6.23, 2.44, 24.09], [-1.08, 9.46, 24.2], [2.22, 0.27, 24.05], [4.22, 1.36, 22.46], [7.61, 1.89, 22.14], [8.86, 4.15, 22.27], [5.89, 3.7, 21.48], [6.07, 1.08, 20.45], [3.28, 0.83, 19.91], [4.66, 2.91, 19.64], [8.23, 3.2, 19.84], [-1.41, 4.59, 31.01], [2.0, 5.16, 30.83], [3.31, 7.21, 30.7], [0.44, 6.96, 30.51], [0.6, 4.49, 29.08], [3.4, 4.17, 28.47], [4.56, 6.34, 28.72], [2.14, 6.72, 28.21], [4.29, 7.88, 26.83], [1.9, 8.39, 26.54], [0.22, 5.6, 26.57], [2.98, 5.32, 25.99], [0.65, 7.63, 24.74], [3.34, 7.34, 24.37], [1.83, 4.56, 24.08], [-0.52, 5.14, 23.97], [1.44, 6.27, 22.28], [4.7, 5.94, 21.72], [-5.08, 9.07, 22.18], [3.66, 8.09, 21.94], [2.94, 6.2, 19.83], [0.16, 5.54, 19.87], [1.81, 8.25, 20.52], [5.01, 8.4, 19.61], [1.41, 9.46, 31.01], [10.45, 0.28, 30.83], [0.5, 2.33, 30.7], [8.88, 2.08, 30.51], [3.42, 9.37, 29.08], [-5.05, 9.04, 28.47], [1.74, 1.46, 28.72], [-0.67, 1.84, 28.21], [1.47, 3.0, 26.83], [-0.92, 3.51, 26.54], [8.67, 0.73, 26.57], [0.17, 0.45, 25.99], [9.09, 2.76, 24.74], [0.57, 2.52, 24.29], [4.59, 9.38, 24.11], [7.84, 0.16, 23.87], [9.95, 1.4, 22.47], [1.83, 1.4, 21.9], [3.2, 4.08, 22.14], [0.48, 3.42, 21.76], [0.3, 1.16, 19.93], [8.72, 0.5, 20.08], [-0.76, 3.28, 19.7], [2.29, 3.49, 19.63]], "largest_force_eV_per_A": 0.021}, "run_times": ["structure search with the learned potential PET-MAD and D3 (204 atoms): 663 s on 16 vCPUs (AMD EPYC).", "r²SCAN+rVV10 relaxation of a slab in our DFT code, 5 runs (96 to 204 atoms): 81 to 1,994 s each on 16 vCPUs (Intel Xeon).", "r²SCAN+rVV10 single point of a slab in our DFT code, 2 runs (204 atoms): 295 to 397 s each on 60 vCPUs (AMD EPYC).", "r²SCAN+rVV10 single point of a slab in our DFT code, 3 runs (96 to 108 atoms): 49 to 343 s each on 16 vCPUs (AMD EPYC, Intel Xeon)."]}